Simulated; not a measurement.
{"formula": "HgS", "space_group": "P3_221", "property": "thermal expansion", "method": {"name": "the quasi-harmonic approximation to first order (Grüneisen's relation), by finite displacements in r²SCAN+rVV10", "program": "The DFT code for the forces and stresses, with our own scripts for the phonons and their sums", "known_error": "In our test of r²SCAN on 31 insulators without moments, mostly simple and all bonded in three dimensions, the mean coefficient near 300 K was typically 9% from the measured one, and nine in ten were within 20%, while urea, our one molecular crystal, was 13 and 17 × 10⁻⁶/K off along its axes (COD 1008785 and COD 1008786)."}, "notes": ["The phonons are frozen waves at 5 special wavevectors, in supercells of up to 24 atoms, with the crystal pulled and pushed by up to 0.8%.", "The modes and the stiffness are kept as at 0 K, so above 300 K a real crystal's coefficient usually rises further than these do.", "The listed modes are at the volume of 0 K, and their Grüneisen parameters are for pressure from all sides. A single mode's is less sure than a group's, above all at a low frequency.", "Left out are defects, melting and other changes of phase, and any anharmonicity beyond the modes' shift with strain.", "A mean coefficient is over the directions, and at one temperature unless a range is named. The bulk moduli are Reuss's bound. Those at 0 and 300 K are the static lattice's at those temperatures' volumes, so they have only the softening that comes from swelling. The modes are grouped by frequency, and their Grüneisen parameters are weighted by heat capacity. Those, the thermal pressures and any compliances are at the volume of 0 K with zero-point motion, and the mean coefficient is the thermal pressure over three times the modulus there.", "Wavevectors q are in the reciprocal axes of the conventional cell.", "The values leave out spin–orbit coupling.", "The remaining notes are on the crystal's structure and ground state.", "The gap in r²SCAN+rVV10 is typically 20 to 30% too narrow, by our tests."], "caution": "Some of these results are doubtful; see the notes after them.", "structure": {"cell": {"a": 4.161, "c": 9.534}, "sites": [["Hg", "3a", 0.2768, 0, "2/3"], ["S", "3b", 0.5076, 0, "1/6"]], "relaxed_in": "r²SCAN+rVV10", "starting_structure": "a measured one from the Crystallography Open Database"}, "values": {"mean_linear_expansion_at_300_K_1e-6_per_K": 17.5, "expansion_by_axis_at_300_K_1e-6_per_K": {"a": 15.9, "b": 15.9, "c": 21}, "thermal_pressure_by_axis_at_300_K_MPa_per_K": {"a": 1.2, "b": 1.2, "c": 1.6}, "compliances_at_0_K_per_TPa": {"S11 + S12": 25.0, "S13": -8.49, "S33": 25.1}, "mean_linear_expansion_by_temperature_1e-6_per_K": {"100 K": 16.6, "200 K": 17.5, "300 K": 17.5, "400 K": 17.5, "500 K": 17.5, "700 K": 17.5, "1000 K": null, "1300 K": null}, "mean_linear_expansion_from_300_to_1000_K_1e-6_per_K": null, "fully_quasi_harmonic_expansion_at_300_K_1e-6_per_K": null, "mean_gruneisen_parameter_at_300_K": 0.79, "mean_frequency_by_half_of_the_modes_cm-1": {"lower": 51, "upper": 257}, "gruneisen_parameter_by_half_of_the_modes": {"lower": 1.0, "upper": 0.5}, "part_of_mean_expansion_by_half_of_the_modes_1e-6_per_K": {"lower": 12.0, "upper": 5.6}, "thermal_pressure_at_300_K_MPa_per_K": 1.3, "zero_point_swelling_percent_of_volume": 0.19, "volume_at_300_K_Å3_per_atom": 24.2, "density_at_300_K_g_per_cm3": 7.98, "static_bulk_modulus_GPa": 25, "bulk_modulus_at_0_K_GPa": 24, "bulk_modulus_at_300_K_GPa": 22, "heat_capacity_at_constant_pressure_at_300_K_J_per_K_mol_atoms": 23.6, "specific_heat_at_300_K_J_per_g_K": 0.203, "calculated_wavevectors": [{"at": "q = (0, 0, 1/4)", "percent_of_zone": 6.2, "modes_as_cm-1_and_gruneisen_parameter": [[13, 1.4], [14, 2.0], [20, 1.9], [37, 0.4], [38, 1.1], [46, 0.5], [51, -0.4], [74, 0.1], [95, -0.1], [99, 0.9], [120, 2.2], [134, 2.6], [258, -0.8], [270, -0.66], [294, -0.52], [331, -0.22], [347, -0.32], [357, -0.34]]}, {"at": "q = (1/4, 0, 1/4)", "percent_of_zone": 18.8, "modes_as_cm-1_and_gruneisen_parameter": [[24, 1.7], [26, 1.5], [38, 0.7], [40, 1.1], [43, 1.5], [47, 0.5], [60, 1.2], [73, 0.7], [84, 0.0], [123, 2.0], [132, 2.0], [150, 2.0], [271, -0.56], [286, -0.39], [301, -0.42], [326, -0.34], [341, -0.25], [351, -0.17]]}, {"at": "q = (0, 1/4, 1/4)", "percent_of_zone": 18.8, "modes_as_cm-1_and_gruneisen_parameter": [[32, 1.5], [33, 1.9], [36, 0.8], [36, 0.6], [44, 1.4], [48, 1.7], [58, 0.6], [75, 0.6], [88, 0.2], [120, 1.6], [134, 2.0], [151, 2.1], [270, -0.58], [286, -0.39], [304, -0.34], [324, -0.37], [345, -0.2], [350, -0.21]]}, {"at": "q = (1/2, 0, 1/4)", "percent_of_zone": 18.8, "modes_as_cm-1_and_gruneisen_parameter": [[36, 0.9], [38, 1.3], [41, 1.8], [44, 0.8], [50, 1.4], [55, 0.1], [56, 1.1], [76, 0.8], [83, 0.5], [131, 2.0], [145, 2.0], [163, 2.2], [277, -0.54], [298, -0.22], [306, -0.32], [320, -0.38], [342, -0.18], [355, -0.1]]}, {"at": "q = (1/4, 1/4, 1/4)", "percent_of_zone": 37.5, "modes_as_cm-1_and_gruneisen_parameter": [[36, 1.3], [40, 1.1], [41, 1.6], [45, 1.4], [49, 1.4], [53, 1.2], [61, 0.8], [74, 0.9], [81, 0.1], [140, 2.0], [150, 2.1], [157, 2.2], [285, -0.33], [294, -0.34], [306, -0.33], [322, -0.34], [341, -0.21], [355, -0.1]]}]}, "measured": ["The measured bulk modulus is 19.4 GPa, with a pressure derivative of 11.1, by high-pressure x-ray diffraction (Werner et al., Physical Review B, 1983).", "The measured heat capacity is 24.2 J/(K·mol of atoms), at 298 K (quoted by the CRC Handbook of Chemistry and Physics, 2000).", "The measured linear thermal expansion is 18.8 × 10⁻⁶/K, along c, from 293 to 473 K (quoted by Cardona et al., arXiv:1007.2210, 2010).", "The measured linear thermal expansion is 18.1 × 10⁻⁶/K, in the basal plane, from 293 to 473 K (quoted by Cardona et al., arXiv:1007.2210, 2010).", "Measured: bulk modulus 19.4 GPa (cinnabar, powder, compressibility data).", "Measured: density 8.1 g/cm³ (cinnabar).", "Measured: density 8.17 g/cm³ (red, hexagonal, 298 K).", "Measured: density 8.1 g/cm³ (trigonal, red, 293 K).", "Measured: heat capacity 48.4 J/(mol K) (298.15 K, evaluated compilation).", "Measured: heat capacity 48.4 J/(mol K) (red, 298 K).", "Measured: linear thermal expansion coefficient 21.5 10⁻⁶/K (cinnabar, along c, 313 K).", "Measured: linear thermal expansion coefficient 17.8 10⁻⁶/K (cinnabar, in the basal plane, 298 K).", "Measured: linear thermal expansion coefficient 21.2 10⁻⁶/K (cinnabar, along c, 298 K).", "Measured: linear thermal expansion coefficient 18.8 10⁻⁶/K (cinnabar (α), along c, 293 to 473 K).", "Measured: linear thermal expansion coefficient 18.1 10⁻⁶/K (in the basal plane, 293 to 473 K).", "Measured: linear thermal expansion coefficient 18.8 10⁻⁶/K (along c, 293 to 473 K).", "Measured: volume 23.55 Å³/atom (diffraction)."], "ground_state": {"method": "r²SCAN+rVV10", "program": "dft", "energy_above_hull_meV_per_atom": 0, "magnetic_order": "none"}, "notes_on_the_results": {"notes": ["As a check, a set that samples the zone more coarsely (4 special wavevectors, in supercells of up to 24 atoms) gives a mean coefficient of 17.3 × 10⁻⁶/K and a mean Grüneisen parameter of 0.78. Along an axis the two sets' coefficients differ by up to 0.9 × 10⁻⁶/K. Both sets were chosen by the learned potentials PET-OMAD and PET-MAD, which give 23.0 and 27.1 × 10⁻⁶/K for the mean coefficient, on structures that the potentials relaxed and DFT didn't. Both may miss the long waves that move whole chains or molecules.", "By 1000 K its length along an axis has changed by over 1.7%, beyond which this first-order theory isn't trusted. At face value, and if the crystal stays solid, its mean coefficients in 10⁻⁶/K are 17.5 at 1000 K, 17.5 at 1300 K and an average of 17.5 from 300 to 1000 K, none of which is counted as a result.", "The full quasi-harmonic approximation, which lets the crystal soften as it swells, gives 20.6 × 10⁻⁶/K, which differs by over 15%, and so isn't counted as a result. In our test on alkali halides it was 30 to 60% above measurement in PBEsol, and 10 to 25% in r²SCAN, while the first-order value was within 10% in both. Here the full approximation takes each frequency as a straight line in the strain. In our test on seven cubic crystals, a fifth to a third of its rise over the first-order value came from that simplification.", "In the coarser set of wavevectors, the Grüneisen parameters of the groups of modes differ by up to 0.02, and their mean frequencies by up to 1%.", "Modes with a negative Grüneisen parameter cancel 11% of what the rest adds to the mean coefficient. In the coarser set that share is 11%.", "In DFT the crystal has no imaginary mode at the wavevectors that were calculated for these numbers, near the volume that zero-point motion gives it. It is stable throughout the zone in the learned potentials PET-OMAD, PET-MAD and PET-OMat, on structures that the potentials relaxed and DFT didn't.", "A separate calculation of its harmonic spectrum, by frozen waves, found no imaginary mode at its own wavevectors."]}, "run_times": {"this_property": ["The learned potential PET-OMAD, relaxation, and quasi-harmonic phonons in supercells (6-atom unit cell): 59 s on 4 vCPUs (Intel Xeon).", "The learned potential PET-MAD, relaxation, and quasi-harmonic phonons in supercells (6-atom unit cell): 1.8 min on 4 vCPUs (AMD EPYC).", "The learned potential PET-OMat, relaxation, and quasi-harmonic phonons in supercells (6-atom unit cell): 77 s on 4 vCPUs (AMD EPYC).", "r²SCAN+rVV10 single point, 14 runs (6 atoms, 243 k-points): 9 to 11 s each on 4 vCPUs (AMD EPYC), summing to 2.2 min.", "r²SCAN+rVV10 single point, 316 runs: from 9 s (12 atoms, 90 k-points) to 45 s (24 atoms, 48 k-points) on 16 vCPUs, summing to 2.1 h.", "Together these used 34 vCPU-hours."]}}